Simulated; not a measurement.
{"conductor": "RuAl (CsCl type)", "grain_boundary": "asymmetric 48.6° boundary (2 -5 0)/(-14 -1 8) (Σ87)", "series": ["Asymmetric high-angle grain boundaries in RuAl (CsCl type)", "The asymmetric 48.6° boundary (2 -5 0)/(-14 -1 8) (Σ87) in cubic conductors"], "method_of_the_energies": "Plane-wave PAW DFT in our DFT code, at 0 K, without vibrations or spin–orbit coupling. The periodic cell has 350 atoms, and two boundaries about 16 Å apart, which an inversion makes alike. r²SCAN relaxed its atoms (to 0.015 eV/Å, on a coarser mesh, and without the program's test for saddles) and its third vector. The energies are single points on a mesh of 14 k-points in the whole zone, in a single layer along the normal, with a Gaussian smearing of 0.15 eV extrapolated to none, and with the search for lower electronic states on. Those in PBEsol and RPBE are on r²SCAN's structures, scaled evenly to each method's own bulk volume. The plane waves fade out smoothly around 450 eV in r²SCAN, 450 eV in PBEsol and 450 eV in RPBE. The boundary's energy is the excess over the perfect crystal, on the same k-points in the plane, so that much of their error cancels.", "method_of_the_resistance": "Landauer transmission at zero bias between two semi-infinite perfect crystals, from plane-wave PAW DFT in our DFT code, in r²SCAN, PBEsol and LAK (the meta-GGA of Lebeda, Aschebrock and Kümmel), all on one structure. The junction's potential comes from a slab of 501 atoms, with about 15 Å or more of each crystal, k-points that span 38 Å or more, a Gaussian smearing of 0.1 eV and no search for lower electronic states. Each crystal's potential comes from a bulk run of its own. The plane waves fade out smoothly around 450 eV in r²SCAN, 360 eV in PBEsol and 570 eV in LAK. The conductance per area, G, is averaged over the electrons' energies at 300 K, with the atoms at rest, and is summed over 38 inequivalent k-points in r²SCAN, on a fixed mesh of 12×6. With G₁ and G₂ the perfect crystals' ballistic conductances, the specific resistance is 1/G − (1/G₁ + 1/G₂)/2, a formula that takes the arriving electrons' directions to be randomised. 1 fΩ m² is 10⁻¹⁵ Ω m². The junction is one boundary of the periodic cell, cut midway to the next on each side, and not relaxed again. The program's second, refined self-consistent run was left out.", "structure_found_by": "Learned potentials only proposed the structures. 4 independent searches, and one more from their best, made 8,617 trials on the learned NEP89 and PET-MAD-XS, many with annealing, that varied the grains' slide and the boundary's number of atoms, and exchanged unlike atoms, at the crystal's own composition. The learned PET-MAD ranked the best, and another learned potential annealed the lowest again. r²SCAN relaxed 18 candidates, and this is the lowest that ended soundly, as the relaxation's mesh ranked them. No larger repeat was tried, and the search kept the boundary to a layer about 10 Å thick.", "tests": "These tests began from our usual meshes, which have a single layer of k-points along the normal. We tested one randomly drawn high-angle boundary in each of nine conductors, in r²SCAN. Grains about 1.7 times as thick changed the energy by at most 3%. Outside MoSi2, they changed the resistance by 4% in Cu and by under 2% in the rest. In six, 18 Å of each crystal in place of 11, and a finer sum over k-points, each changed the resistance by under 1%. MoSi2's changed by 7% with a longer slab and by 2% with a finer sum. Searches twice as long, from other seeds, changed the energy by at most 1.9% for eight boundaries in elemental metals and eight in compounds, but two of their resistances by 5 and 9%. For one boundary each in CoAl, RhAl, IrAl, NiSi and NiSi2, 22 Å of each crystal in place of 15 changed the resistance by at most 0.4%, though a crystal's potential had strayed by up to 0.5 eV. On 15 ordered grain boundaries in 11 conductors, 25 Å of each crystal in the slab changed the resistance by at most 0.5%. As a second code, SIESTA with TBtrans repeated 21 of our smaller general boundaries and faults in PBEsol, on the same structures and by the same formula. Of those, 9 had guests, and all were drawn at random. Our DFT code's whole resistance differed from SIESTA's by a median 0.9%, and by at most 19%.", "lab_check": "We found no usable measurement of the resistance of a boundary or fault in such a compound. On elemental metals' clean boundaries this method missed its lab check, as in earlier studies, since real polycrystals resisted up to several times as much. These energies haven't been compared with measurements.", "geometry": {"chosen": "At random, from the boundaries with unlike planes on the two sides that fit a small periodic cell, are turned by over 15° and lie over 10° from a symmetric one, leaving out those near Σ3 to Σ11. It stands for a general boundary, but isn't a draw from a real film's.", "lower grain": {"plane": "(2 -5 0)", "along_x": "[0 0 -1]"}, "upper grain": {"plane": "(-14 -1 8)", "along_x": "[-1 -2 -2]"}, "disorientation_deg": 48.6, "that_smallest_equivalent_rotation's_axis_from_the_boundary's_normal_deg": 45, "sigma": 87, "largest_strain_of_either_grain_in_the_plane_percent": 0.0, "r²SCAN_lattice_constants_A": [2.983, 2.983, 2.983]}, "doubts": ["Some of these results are doubtful; see the notes after them."], "energy_J_m2": {"r²SCAN": 1.85, "PBEsol": 1.87, "RPBE": 1.66}, "resistance": {"r²SCAN": {"specific_resistance_fOhm_m2": 1.64, "conductance_per_fOhm_m2": 0.4187, "perfect_crystal's_ballistic_conductance_per_fOhm_m2": {"lower grain": 1.33, "upper grain": 1.34}, "percent_of_channels_reflected": {"lower grain": 68.4, "upper grain": 68.8}, "percent_that_must_reflect_for_want_of_a_channel_at_the_same_wavevector_of_this_cell": {"lower grain": 4.0, "upper grain": 5.0}, "change_in_the_resistance_on_every_other_k_point_percent": 0.1}, "PBEsol": {"specific_resistance_fOhm_m2": 1.54, "conductance_per_fOhm_m2": 0.4375, "perfect_crystal's_ballistic_conductance_per_fOhm_m2": {"lower grain": 1.32, "upper grain": 1.34}, "percent_of_channels_reflected": {"lower grain": 67.0, "upper grain": 67.5}, "percent_that_must_reflect_for_want_of_a_channel_at_the_same_wavevector_of_this_cell": {"lower grain": 3.0, "upper grain": 4.0}, "change_in_the_resistance_on_every_other_k_point_percent": -0.2}, "LAK": {"specific_resistance_fOhm_m2": 1.76, "conductance_per_fOhm_m2": 0.3979, "perfect_crystal's_ballistic_conductance_per_fOhm_m2": {"lower grain": 1.32, "upper grain": 1.34}, "percent_of_channels_reflected": {"lower grain": 69.9, "upper grain": 70.3}, "percent_that_must_reflect_for_want_of_a_channel_at_the_same_wavevector_of_this_cell": {"lower grain": 3.0, "upper grain": 5.0}, "change_in_the_resistance_on_every_other_k_point_percent": 0.4}}, "its_range_across_methods_as_percent_of_their_mean": 13.6, "resistivity_that_one_such_boundary_across_a_line_every_10_nm_would_add_uOhm_cm": {"r²SCAN": 16.4, "PBEsol": 15.4, "LAK": 17.6}, "resistance_over_that_of_a_wall_that_scatters_every_electron_at_random": {"r²SCAN": 2.2, "PBEsol": 2.1, "LAK": 2.3}, "copper_by_the_same_methods": {"of": "the same boundary", "specific_resistance_fOhm_m2": {"r²SCAN": 0.212, "PBEsol": 0.211, "LAK": 0.219}, "this_one's_over_that": {"r²SCAN": 7.7, "PBEsol": 7.3, "LAK": 8.0}}, "another_form_of_this_boundary": {"about": "In r²SCAN, the highest form on which one of the searches ended, as the relaxation's mesh ranked them.", "energy_J_m2": 1.86, "specific_resistance_fOhm_m2": 1.55}, "the_boundary": {"about": "In r²SCAN, against the perfect crystal with as many atoms. An atom is disturbed if its dozen or so nearest neighbours lie, as a root mean square, over 0.26 Å from their places on either side, where one of the wrong element counts as missing.", "repeat's_area_A2": 143.8, "excess_volume_A3_per_A2": 0.33, "disturbed_atoms_per_nm2": 41.0, "thickness_of_their_layer_A": 6.5, "change_in_pairs_within_2.78_A_per_nm2": {"Al–Al": 11.1, "Al–Ru": -33.4, "Ru–Ru": 7.7}, "shortest_distances_A": {"Al–Al": {"here": 2.48, "in_the_bulk": 2.98}, "Al–Ru": {"here": 2.29, "in_the_bulk": 2.58}, "Ru–Ru": {"here": 2.38, "in_the_bulk": 2.98}}, "roomiest_hole's_distance_to_its_atoms_A": {"here": 2.16, "in_the_bulk": 1.67}}, "structure": {"repeat_in_the_plane_A": [[8.9491, 0.0, 0.0], [0.0, 16.0641, 0.0]], "lower_crystal": {"fills_the_heights_below_A": -0.139, "vectors_A": [[-2.983, 0.0, 0.0], [0.0, -16.0641, 0.0], [0.0, -6.6472, 0.5539]], "atoms_A": [["Ru", 4.475, 6.093, 0.831], ["Al", 2.983, 8.032, 0.0]]}, "atoms_between_A": [["Al", 2.988, 8.031, -0.003], ["Al", 0.0, 8.032, 0.0], ["Al", 5.961, 8.033, 0.003], ["Ru", 1.485, 12.744, 0.243], ["Ru", 7.459, 12.744, 0.243], ["Ru", 4.479, 12.742, 0.248], ["Al", 5.974, 1.4, 0.575], ["Al", 0.002, 1.389, 0.576], ["Al", 2.977, 1.39, 0.583], ["Ru", 4.468, 6.065, 0.809], ["Ru", 1.493, 6.074, 0.822], ["Ru", 7.452, 6.072, 0.824], ["Al", 0.002, 10.809, 1.107], ["Al", 2.972, 10.825, 1.118], ["Al", 5.971, 10.822, 1.123], ["Ru", 4.498, 15.515, 1.371], ["Ru", 1.477, 15.513, 1.385], ["Ru", 7.453, 15.53, 1.397], ["Al", 0.0, 4.144, 1.695], ["Al", 5.966, 4.145, 1.698], ["Al", 2.981, 4.15, 1.707], ["Ru", 1.504, 8.854, 1.91], ["Ru", 7.436, 8.858, 1.921], ["Ru", 4.469, 8.867, 1.922], ["Al", 2.968, 13.571, 2.177], ["Al", 5.994, 13.562, 2.179], ["Al", 8.93, 13.572, 2.191], ["Ru", 1.49, 2.21, 2.535], ["Ru", 4.487, 2.223, 2.548], ["Ru", 7.461, 2.218, 2.561], ["Al", 5.931, 6.882, 2.707], ["Al", 8.937, 6.896, 2.717], ["Al", 3.003, 6.89, 2.725], ["Ru", 7.467, 11.641, 3.037], ["Ru", 4.462, 11.646, 3.041], ["Ru", 1.484, 11.646, 3.055], ["Al", 3.019, 0.269, 3.281], ["Al", 5.972, 0.327, 3.396], ["Al", 8.927, 0.319, 3.396], ["Ru", 1.465, 4.99, 3.638], ["Ru", 7.466, 4.968, 3.647], ["Ru", 4.481, 4.984, 3.66], ["Al", 0.008, 9.704, 3.781], ["Al", 2.99, 9.716, 3.862], ["Al", 5.925, 9.737, 3.869], ["Ru", 4.502, 14.397, 4.069], ["Ru", 1.452, 14.415, 4.126], ["Ru", 7.464, 14.444, 4.178], ["Al", 2.964, 3.1, 4.45], ["Al", 0.032, 3.027, 4.508], ["Al", 6.006, 3.061, 4.525], ["Ru", 7.381, 7.735, 4.584], ["Ru", 1.497, 7.74, 4.585], ["Ru", 4.474, 7.748, 4.669], ["Al", 6.013, 12.476, 4.901], ["Al", 2.932, 12.481, 4.962], ["Al", 0.02, 12.514, 4.985], ["Ru", 1.648, 1.102, 5.269], ["Ru", 4.462, 1.205, 5.403], ["Ru", 7.399, 1.157, 5.504], ["Al", 6.035, 5.855, 5.575], ["Al", 2.846, 5.896, 5.58], ["Al", 8.888, 5.828, 5.588], ["Ru", 7.529, 10.507, 5.774], ["Al", 2.997, 15.102, 5.844], ["Ru", 1.449, 10.508, 5.855], ["Ru", 4.427, 10.564, 5.86], ["Al", 5.889, 15.287, 6.03], ["Al", 0.034, 15.33, 6.078], ["Al", 8.908, 8.465, 6.204], ["Ru", 4.435, 4.033, 6.31], ["Al", 2.96, 8.543, 6.478], ["Ru", 7.531, 3.822, 6.516], ["Al", 5.96, 8.618, 6.545], ["Ru", 1.47, 3.994, 6.554], ["Ru", 4.539, 13.315, 6.791], ["Ru", 7.515, 13.487, 6.979], ["Al", 0.268, 1.784, 7.075], ["Al", 3.019, 2.295, 7.31], ["Ru", 1.452, 13.659, 7.373], ["Al", 6.105, 11.48, 7.389], ["Ru", 4.412, 6.687, 7.429], ["Ru", 1.242, 6.84, 7.596], ["Al", 2.699, 11.527, 7.643], ["Al", 8.936, 11.543, 7.644], ["Ru", 5.552, 2.139, 7.772], ["Ru", 7.322, 6.933, 7.818], ["Ru", 3.402, 0.034, 7.951], ["Al", 5.938, 4.766, 8.08], ["Ru", 8.785, 9.157, 8.387], ["Al", 5.736, 15.839, 8.74], ["Ru", 8.246, 15.81, 8.752], ["Ru", 2.31, 9.207, 8.789], ["Al", 3.674, 13.786, 8.877], ["Al", 0.774, 4.527, 8.893], ["Al", 7.716, 2.381, 8.951], ["Ru", 4.496, 11.26, 9.104], ["Ru", 3.497, 4.175, 9.179], ["Ru", 6.255, 13.426, 9.179], ["Ru", 1.374, 2.023, 9.273], ["Al", 2.952, 6.688, 9.379], ["Al", 4.823, 8.79, 9.396], ["Al", 8.746, 13.423, 9.598], ["Al", 1.72, 15.497, 9.749], ["Al", 6.924, 10.962, 9.814], ["Ru", 5.478, 6.386, 9.892], ["Al", 3.869, 1.664, 9.942], ["Ru", 7.277, 8.451, 10.089], ["Ru", 0.47, 10.858, 10.231], ["Ru", 2.145, 12.851, 10.423], ["Al", 5.786, 3.807, 10.443], ["Al", 7.874, 6.024, 10.47], ["Ru", 6.301, 1.341, 10.668], ["Ru", 4.262, 15.231, 10.677], ["Al", 0.913, 8.263, 10.726], ["Ru", 8.329, 3.609, 10.948], ["Al", 2.933, 10.451, 10.981], ["Ru", 1.368, 5.775, 11.022], ["Al", 6.814, 14.954, 11.171], ["Al", 4.76, 12.697, 11.185], ["Al", 8.801, 1.07, 11.227], ["Ru", 3.367, 7.999, 11.388], ["Al", 1.877, 3.314, 11.446], ["Ru", 5.369, 10.167, 11.596], ["Ru", 7.328, 12.491, 11.686], ["Al", 3.844, 5.483, 11.743], ["Ru", 0.341, 14.678, 11.766], ["Ru", 2.318, 0.811, 11.92], ["Al", 5.794, 7.704, 12.109], ["Ru", 4.277, 3.004, 12.164], ["Al", 7.846, 9.989, 12.226], ["Ru", 6.332, 5.237, 12.434], ["Al", 0.804, 12.189, 12.478], ["Al", 2.777, 14.348, 12.525], ["Ru", 8.307, 7.473, 12.576], ["Al", 4.828, 0.562, 12.707], ["Ru", 1.345, 9.681, 12.825], ["Al", 6.781, 2.733, 12.852], ["Ru", 3.309, 11.886, 13.044], ["Al", 8.817, 5.005, 13.071], ["Ru", 5.316, 14.126, 13.17], ["Al", 1.826, 7.171, 13.257], ["Ru", 7.33, 0.268, 13.275], ["Ru", 0.341, 2.474, 13.444], ["Al", 3.83, 9.392, 13.513], ["Al", 5.813, 11.628, 13.65], ["Ru", 2.332, 4.684, 13.66], ["Al", 7.806, 13.853, 13.799], ["Al", 0.844, -0.006, 13.922], ["Ru", 4.302, 6.881, 13.945], ["Al", 2.809, 2.188, 14.109], ["Ru", 6.325, 9.133, 14.15], ["Al", 4.809, 4.402, 14.325], ["Ru", 8.274, 11.342, 14.335], ["Ru", 1.322, 13.581, 14.48], ["Al", 6.82, 6.64, 14.561], ["Ru", 3.313, 15.777, 14.601], ["Al", 8.796, 8.843, 14.752], ["Ru", 5.307, 1.939, 14.788], ["Al", 1.815, 11.062, 14.961], ["Ru", 7.299, 4.139, 14.987], ["Al", 3.817, 13.289, 15.112], ["Ru", 0.345, 6.367, 15.203], ["Al", 5.815, 15.513, 15.252], ["Ru", 2.318, 8.567, 15.409], ["Al", 7.802, 1.652, 15.419], ["Al", 0.834, 3.865, 15.601], ["Ru", 4.314, 10.794, 15.602], ["Ru", 6.303, 13.012, 15.76], ["Al", 2.81, 6.068, 15.846], ["Ru", 8.294, 15.227, 15.906], ["Al", 4.811, 8.297, 16.05], ["Ru", 1.334, 1.382, 16.061], ["Ru", 3.313, 3.586, 16.258], ["Al", 6.793, 10.517, 16.265], ["Al", 8.787, 12.723, 16.41], ["Ru", 5.309, 5.805, 16.484]], "upper_crystal": {"fills_the_heights_above_A": 16.53, "vectors_A": [[-8.9491, 0.0, 0.0], [0.0, -16.0641, 0.0], [1.9887, 2.2157, 0.1846]], "atoms_A": [["Ru", 5.309, 5.805, 16.484], ["Al", 2.823, 6.082, 15.838]]}}, "notes_on_the_results": {"doubts": ["In r²SCAN another form, within 0.01 J/m² of this one, resists 5% less."]}, "run_times": ["r²SCAN relaxation of the bulk, in our DFT code (2 atoms): 8 s on 16 vCPUs (AMD EPYC).", "search for the boundary's low forms, on the learned potentials NEP89, PET-MAD-XS and PET-MAD, 5 runs: 7,967 to 8,018 s each on 32 vCPUs (AMD EPYC).", "anneals by molecular dynamics, and relaxations with a learned potential, and not DFT, 3 runs (328 to 342 atoms): 590 to 826 s each on one shared H100.", "r²SCAN relaxation of a form of the boundary, in our DFT code, 18 runs (328 to 350 atoms): 13 to 25 s each on one H100.", "r²SCAN single points of the grains' perfect crystals, in our DFT code, 2 runs (2 atoms): 9 to 12 s each on one H100.", "r²SCAN single point of the bicrystal, in our DFT code, 2 runs (332 to 350 atoms): 145 to 191 s each on one H100.", "PBEsol relaxation of the bulk, in our DFT code (2 atoms): 6 s on 16 vCPUs (AMD EPYC).", "PBEsol single point of the bicrystal, in our DFT code (350 atoms): 64 s on one H100.", "PBEsol single points of the grains' perfect crystals, in our DFT code (2 atoms): 13 s on one H100.", "RPBE relaxation of the bulk, in our DFT code (2 atoms): 6 s on 16 vCPUs (AMD EPYC).", "RPBE single point of the bicrystal, in our DFT code (350 atoms): 67 s on one H100.", "RPBE single points of the grains' perfect crystals, in our DFT code (2 atoms): 18 s on one H100.", "r²SCAN transmission in our DFT code, 2 runs (492 to 501 atoms): 575 to 580 s each on one H100.", "PBEsol transmission in our DFT code (501 atoms): 303 s on one H100.", "LAK transmission in our DFT code (501 atoms): 917 s on one H100."]}